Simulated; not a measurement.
{"formula": "Cu3Nb2O8", "space_group": "P-1", "property": "effective masses", "method": {"name": "r²SCAN without spin–orbit coupling or phonons, as the bare bands' conductivity masses, averaged over each edge's carriers at 300 K", "program": "The DFT code and BoltzTraP2 26.3.1"}, "notes": ["A carrier's mass is the harmonic mean over directions.", "The distance to the next band is the least at one k-point, among the states within 0.1 eV of the edge.", "The moments are held in their order, which a real crystal may have lost at 300 K. Another order, even of nearly the same energy, can halve or double a heavy mass.", "The remaining notes are on the crystal's structure and ground state.", "r²SCAN can choose the wrong magnetic order, or give one to a crystal that really has none."], "caution": "Some of these results are doubtful; see the notes after them.", "structure": {"cell": {"a": 5.184, "b": 5.468, "c": 6.039, "alpha": 73.09, "beta": 82.62, "gamma": 66.15}, "sites": [["Cu", "1a", 0, 0, 0], ["Cu", "2i", 0.4617, 0.0691, 0.2392], ["Nb", "2i", 0.2203, 0.5419, 0.6535], ["O", "2i", 0.171, 0.3105, 0.4016], ["O", "2i", 0.2385, 0.2022, 0.8987], ["O", "2i", 0.2657, 0.7446, 0.8329], ["O", "2i", 0.3625, 0.738, 0.3693]], "relaxed_in": "r²SCAN", "starting_structure": "a calculated one from the Materials Project"}, "values": {"electron_mass_mₑ": 3.0, "electron_masses_by_direction_mₑ": {"at 24° from the normal to the bc plane": 1.5, "at 29° from the normal to the ac plane": 3.1, "at 26° from c": 33}, "electron_density_of_states_mass_mₑ": 4.4, "effective_density_of_conduction_states_at_300_K_per_cm3": 2.4e+20, "distance_to_the_next_conduction_band_of_its_spin_eV": 0.22, "hole_mass_mₑ": 6.5, "hole_masses_by_direction_mₑ": {"at 44° from c": 4.7, "at 27° from b": 7.7, "at 43° from a": 8.4}, "hole_density_of_states_mass_mₑ": 9.6, "effective_density_of_valence_states_at_300_K_per_cm3": 7.5e+20, "distance_to_the_next_valence_band_of_its_spin_eV": 0.06}, "ground_state": {"method": "r²SCAN", "program": "dft", "energy_above_hull_meV_per_atom": 28, "magnetic_order": "antiferromagnetic"}, "notes_on_the_results": {"notes": ["The gap of these bands, 1.08 eV, is well under HSE06's, 3.26, but HSE06 can overstate the gaps of such compounds, so either may be the nearer.", "The magnetic cell is twice as large as the crystal's primitive cell. That folds the bands, so the next band can be the same one, brought from another wavevector.", "The remaining notes are on the crystal's structure and ground state.", "Without a U, the gap in r²SCAN of a compound with moments on an open d shell can be several times too narrow."], "on_the_method": {"known_error": "We have no test on magnets or on bands as narrow as its holes', whose masses depend strongly on the functional, and whose real carriers often hop as small polarons."}}, "run_times": {"this_property": ["r²SCAN single point with band energies, 4 runs (26 atoms, 144 k-points, spin-polarised): from 3.2 min (bands at 296 k-points) to 5.0 min (bands at 320 k-points) on 16 vCPUs, summing to 15 min.", "BoltzTraP2, band interpolation and Boltzmann transport (26 atoms, 16 bands, 355 irreducible k-points): 8 s on 4 vCPUs (AMD EPYC).", "Together these used 4.1 vCPU-hours."]}}